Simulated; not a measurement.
{"material": "amorphous Si₉₁B₉ oxynitride with 55% N", "family": "silicate glasses and oxynitrides", "design": {"base": "Si", "second": "B", "second_percent": 9, "third": null, "third_percent": 0, "fourth": null, "fourth_percent": 0, "nitrogen": 55}, "nominal_atomic_percent": {"B": 3.55, "N": 33.29, "O": 27.24, "Si": 35.92}, "method": "The learned potential PET-MAD-S 1.6 cooled 6 melts of about 100 atoms (starting temperature 4000 to 4300 K) at 110 to 120 K/ps, with its pressure corrected to DFT's, to 45% of their starting temperature, and then to 300 K in a few ps. r²SCAN+rVV10 then relaxed each glass's atoms and volume at 0 K. Springs kept the hot anions from pairing. So fast a quench leaves more disorder than a real glass has, and the composition may really crystallise or unmix. VASP then calculated the cells in r²SCAN+rVV10 at one k-point, without spin. A cell counts as relaxed if no force is over 0.15 eV/Å. A learned potential proposes how the ions follow a strain or a field, and directions in which it slides are pinned. That can leave one cell's modulus a fifth too high. The moduli are Voigt's averages, an upper bound. Neighbours are counted within 1.32 times the cation's usual distance to its three nearest anions, and their means are over the cations. The mean bond length averages each kind of bond's median. The formation energy is from the elements' crystals and molecules, whose runs had their own cutoff and k-meshes, with no correction. The electrons' responses are plain r²SCAN's. The spectrum is of independent electrons on a finer mesh, with the empty bands raised by HSE06's shift. Tauc's line is fitted where α is 30,000 to 200,000 per cm, and no gap is given where it ends well below the cells' lowest transitions. The index is at 633 nm, from ε∞ in a finite field, with that spectrum's dispersion.", "check_against_measurements": {"summary": "Against measurements on dense films and bulk glasses of oxides and oxynitrides, this method's mean error, and its root-mean-square error in a change, were: density 1% low and 5% (45 cases); Young's modulus 18% low and 21% (29 cases); index 1% high and 3% (34 cases); dielectric constant κ 3% low and 37% (76 cases); Tauc gap 13% low and 23% (31 cases, and 1 with no value). Over amorphous materials of all sorts, they were 1% high and 2% for 50 bond lengths, and 1% high and 13% for 53 coordination numbers. No formation energy or thermal conductivity was compared.", "properties": {"density": {"bar": "met", "least_change_taken_as_resolved": "12%"}, "Young's modulus": {"bar": "missed, with an error in a change of 21% (23% among films), against a bar of 11% and 64% for predicting no change", "least_change_taken_as_resolved": "26%"}, "refractive index": {"bar": "missed, with an error in a change of 4.1% among films, against a bar of 3.5% and 19% for predicting no change", "least_change_taken_as_resolved": "7%"}, "dielectric constant κ": {"bar": "missed, with an error in a change of 37% (45% among films), against a bar of 15% and 90% for predicting no change", "least_change_taken_as_resolved": "57%"}, "Tauc gap": {"bar": "missed, with an error in a change of 23%, against a bar of 9% and 39% for predicting no change", "least_change_taken_as_resolved": "26%"}, "mean bond length": {"bar": "missed, with an error in a change of 2.7% among films, against a bar of 2% and 22% for predicting no change", "least_change_taken_as_resolved": "4%"}, "mean coordination number": {"bar": "missed, with an error in a change of 13% (15% among films), against a bar of 10% and 69% for predicting no change", "least_change_taken_as_resolved": "17%"}}}, "caution": "Some of these results are doubtful; see the notes after them.", "density_g_per_cm3": {"mean": 2.706, "standard_error": 0.065, "cells": 6}, "youngs_modulus_gpa": {"mean": 164.01, "standard_error": 10.351, "cells": 6}, "refractive_index": {"mean": 1.777, "standard_error": 0.026, "cells": 4}, "static_dielectric_constant": {"mean": 6.256, "standard_error": 0.294, "cells": 4}, "tauc_gap_ev": {"mean": 4.932, "standard_error": 0.165, "cells": 4}, "mean_coordination": {"mean": 3.924, "standard_error": 0.015, "cells": 6}, "mean_bond_length_angstrom": {"mean": 1.683, "standard_error": 0.001, "cells": 6}, "formation_energy_ev_per_atom": {"mean": -1.769, "standard_error": 0.012, "cells": 6}, "reuss_lower_bound_on_youngs_modulus_gpa": 156.769, "neighbours": {"B": {"N": {"number": 2.048, "median_distance_angstrom": 1.462}, "O": {"number": 0.905, "median_distance_angstrom": 1.376}}, "N": {"B": {"number": 0.214, "median_distance_angstrom": 1.462}, "Si": {"number": 2.761, "median_distance_angstrom": 1.739}}, "O": {"B": {"number": 0.116, "median_distance_angstrom": 1.376}, "Si": {"number": 1.933, "median_distance_angstrom": 1.634}}, "Si": {"N": {"number": 2.558, "median_distance_angstrom": 1.739}, "O": {"number": 1.461, "median_distance_angstrom": 1.634}}}, "spectrum": {"note": "Near and below the gap it includes the defect states that so fast a quench leaves.", "photon_energy_ev": [3.9, 4.4, 4.9, 5.4, 5.9, 6.4, 6.9, 7.4, 7.9], "epsilon_2": [0.0, 0.012, 0.019, 0.109, 0.269, 0.533, 0.809, 1.215, 1.528]}, "notes_on_the_results": {"known_limit": "Over the 6 cells of amorphous Si₉₁B₉ oxynitride with 55% N, 2 of the 21 B atoms have only two neighbours. The learned potential's fast quench often leaves such atoms, so boron's coordination here, and the properties that depend on it, needn't be a real glass's.", "remarks": ["HSE06's highest filled and lowest empty levels at Γ, which may be a defect's, lie 4.26, 5.25, 4.40, 4.16 eV apart in the cells. It puts the six levels on each side of the gap 0.95 eV further apart, on average, than r²SCAN does.", "Tauc's line is fitted to the cells' mean r²SCAN spectrum of independent electrons, raised by that much, where α is 30,000 to 200,000 cm⁻¹. α first reaches 10,000 cm⁻¹ at 5.30 eV and 100,000 cm⁻¹ at 6.65 eV.", "The cells' own indices are 1.817, 1.824, 1.732, 1.732, and those cells' mean density is 2.672 g/cm³."]}, "run_times": ["melt and quench on the learned potential PET-MAD-S 1.6 (with VASP's single points, to correct its pressure), 6 runs (99 to 104 atoms): 5,808 to 7,822 s each on 4 vCPUs (AMD EPYC).", "r²SCAN+rVV10 relaxation in VASP, 6 runs (99 to 104 atoms): 171 to 555 s each on 16 vCPUs (AMD EPYC, Intel Xeon).", "r²SCAN response to a field in VASP, 4 runs (99 to 104 atoms): 527 to 1,123 s each on 16 vCPUs (AMD EPYC, Intel Xeon).", "r²SCAN+rVV10 force constants in VASP, 4 runs (99 to 104 atoms): 421 to 791 s each on 16 vCPUs (AMD EPYC, Intel Xeon).", "r²SCAN+rVV10 elastic constants in VASP, 6 runs (99 to 104 atoms): 605 to 997 s each on 16 vCPUs (AMD EPYC, Intel Xeon).", "HSE06 levels in VASP, 4 runs (99 to 104 atoms): 70 to 136 s each on 16 vCPUs (AMD EPYC, Intel Xeon).", "r²SCAN optical spectrum in VASP, 4 runs (99 to 104 atoms): 287 to 577 s each on 16 vCPUs (AMD EPYC, Intel Xeon).", "r²SCAN response to a field in VASP (again, by damped steps, as the Born charges had missed their sum rule), 2 runs (99 to 104 atoms): 835 to 1,948 s each on 16 vCPUs (AMD EPYC, Intel Xeon)."]}